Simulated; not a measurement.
{"formula": "CrNi2Ir", "space_group": "P4/mmm", "property": "Mössbauer parameters", "of": {"nucleus": "193Ir"}, "method": {"name": "r²SCAN", "program": "dft", "known_error": "These runs use the DFT code's usual PAW data, as the ground state did."}, "notes": ["The hyperfine field rests on the calculated magnetic order, leaves out its orbital and dipolar parts, which can be as large, and isn't given as a value. It has hardly been tested at this nucleus, and may be several times off.", "Spin–orbit coupling is left out, which can move the gradients at and beside Ir. In our tests it moved some heavy elements' by next to nothing, and Bi's in Bi₂Se₃ by over half.", "The gradients are those of the magnetic state, whose order, uneven filling of the orbitals or slight distortion can give a site a gradient or an asymmetry that the structure's symmetry forbids.", "The remaining notes are on the crystal's structure and ground state.", "r²SCAN puts the magnetic metals Cr, Fe and Co too low in energy beside many of their compounds, so one that has been made can seem unstable, most of all where that element is among its competing phases.", "r²SCAN can give a metal moments that are too large, or that the real one lacks, and can choose the wrong order."], "structure": {"cell": {"a": 3.624, "c": 3.647}, "sites": [["Cr", "1a", 0, 0, 0], ["Ni", "2e", 0, 0.5, 0.5], ["Ir", "1c", 0.5, 0.5, 0]], "relaxed_in": "r²SCAN", "starting_structure": "a calculated one from the Alexandria database"}, "values": {"sites": {"Ir": {"isomer_shift_mm_per_s": 1.23, "quadrupole_splitting_mm_per_s": -0.96, "Vzz_1e21_V_per_m2": -6.24, "asymmetry": 0, "Vzz_axis": "along c", "contact_hyperfine_field_T": null}}}, "ground_state": {"method": "r²SCAN", "program": "dft", "energy_above_hull_meV_per_atom": 51, "magnetic_order": "ferrimagnetic"}, "notes_on_the_results": {"notes": ["The parameters are for atoms at rest. Velocities are for the γ ray of 73 keV. The splitting has the sign of eQVzz, for the ground level's tabulated quadrupole moment Q of +751 mb (Stone, IAEA, INDC(NDS)-0833, 2021).", "At Ir the calculation gives a contact hyperfine field of −49.3 T, counted as positive along the crystal's net spin moment.", "By Löwdin's projections in the DFT code, Ir's d orbitals hold 8.04 electrons, and dxy + dx²−y² − (dxz + dyz)/2 − dz² is −0.01, with z along the axis of Vzz. These counts move charge from anions to cations, so they compare only between sites with like neighbours, and to about 0.03 electron. A positive imbalance makes Vzz more positive, but uneven p orbitals, which aren't counted, often outweigh it.", "The isomer shift is against Ir metal, from the density at the nucleus by a straight line that is fitted to the measured shifts of 7 sites. So few sites make the known error itself unsure, and five of them are complex ions, which we calculated in salts of our own choice."]}, "run_times": {"this_property": ["r²SCAN single point with electric field gradients (4 atoms, 20,328 k-points, spin-polarised): 84 s on 16 vCPUs (Intel Xeon).", "r²SCAN single point with electric field gradients on a coarser k-mesh as a check (4 atoms, 8,092 k-points, spin-polarised): 2.4 min on 4 vCPUs (Intel Xeon).", "r²SCAN single point (4 atoms, 4,212 k-points, spin-polarised): 2.9 min on 4 vCPUs (Intel Xeon).", "Together these used 44 vCPU-minutes."]}}